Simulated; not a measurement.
{"subject": "Diffusion of Sc along the Σ5 (210)[001] symmetric tilt boundary of Cu (fcc)", "series": ["Solutes and the host's own atoms diffusing along the Σ5 (210)[001] symmetric tilt boundary of Cu (fcc), in which the moving element changes", "Diffusion of Sc along grain boundaries of Cu (fcc), in which the boundary changes", "Diffusion of Sc along the Σ5 (210)[001] symmetric tilt boundary of metals, in which the host changes"], "method": "Plane-wave PAW r²SCAN, at a cutoff of 450 eV, with no spin–orbit coupling, zero-point energy, tunnelling or entropy. The periodic cell has 180 sites and one defect, 8.8 Å from its images. Its size is fixed, as are the atoms at its second boundary, 12.3 Å away. The perfect crystal's cell has 108 sites, and meshes that are about as dense. A learned potential proposed the defect's forms and the hops between them, some of several atoms at once, within about 4.5 Å of the boundary. An optimiser of ours then relaxed on r²SCAN's forces the forms that might be lowest, and the forms and saddles of the lowest routes, aiming at 0.03 eV/Å, on 4 k-points and with a Gaussian smearing of 0.25 eV. Those runs had no spin. It passed by those of the host's hops that the potential, corrected by the case's DFT results, put about 0.3 eV or more under their route's top. Hops in which atoms pass from site to site in a ring round the cell were left out. Each relaxed hop was traced from end to end, in steps that move no atom by more than about 1 Å, so a short one may have no points but its ends and its top. No frequencies were calculated. Each energy is a single point on 27 k-points, with a search for lower electronic states, extrapolated from a smearing of 0.15 eV. There the program solves a few k-points and interpolates to the rest, and the search's trials take a coarser mesh. The other methods are such single points on r²SCAN's deciding structures, on 27 k-points, scaled to their own volume of Cu: PBEsol (360 eV, lengths × 0.9964) and RPBE (360 eV, lengths × 1.0269). Lengths, charges and moments are r²SCAN's. A route is a chain of hops that carries Sc on without end, at least partly along the named direction, and its migration barrier is its highest point over that defect's lowest form. A guest and its vacancy or extra atom travel together, within about half the cell's width, so routes on which they part are left out. Each activation energy counts from the lowest state in its own cell, so where the boundary binds the mover it can have a higher one than the crystal and still carry more. An activation energy adds the cost of forming that defect from the lowest state of Sc in the same cell, with the host's atoms taken from or given to the perfect crystal.", "known_errors": "In random cases without a gap, a second search, twice as hard and on another potential, changed the easiest direction's value by 0.03 eV on average (2% of the mean value), and by over 0.1 eV in 4 of 32, and the other direction's by 0.02 eV on average (1% of the mean value), and by over 0.1 eV in 3 of 32. In tests, mostly of metals' grain boundaries, a new search in a cell of about twice the area changed the easiest direction's value by 0.15 eV on average (8% of the mean value), and by over 0.1 eV in 7 of 12, and the other direction's by 0.13 eV on average (6% of the mean value), and by over 0.1 eV in 3 of 11. One ordered boundary or interface at 0 K isn't a real one, which is more disordered and has many routes.", "lab_check": "This sort missed its lab check, of activation energies in metals. Differences between guests in one metal were off by 0.41 eV, or 148% of their measured size. Differences between metals' self-diffusion were off by 0.50 eV, or 54% of their measured size. Most guests' measurements are of the triple product, which includes segregation, and were compared with the route's top over the guest in the perfect crystal. The median of three of our higher-energy boundaries stood for a polycrystal. Each was taken in its easiest direction, though a real polycrystal needs the harder ones too.", "clean_boundary": {"method": "r²SCAN", "crystal": "fcc", "sigma": 5, "disorientation_deg": 36.87, "energy_J_m2": 0.999, "excess_volume_A": 0.35, "work_of_separation_J_m2": 2.86, "roomiest_hole_radius_A": 2.02, "roomiest_hole_radius_in_the_bulk_A": 1.79, "repeat_in_coincidence_cells": 1, "found_by": "A search of 1,082 trials on interatomic potentials, ranked by the learned PET-MAD, varied the grains' slide, the boundary's number of atoms and its repeat, at the crystal's composition. r²SCAN relaxed the lowest candidates, and this is the lowest of those that ended soundly, or the simplest that ties with it."}, "doubts": ["Some of these results are doubtful; see the notes after them."], "in_the_perfect_crystal": [{"defect": "Sc on a site", "searched": {"PET-MAD": {"starts": 5, "forms": 1}, "r²SCAN": {"forms": 1}}, "forms": [{"form": "A", "Sc": {"neighbours_A": {"Cu": [2.61, 2.61, 2.61, 2.61, 2.62, 2.62, 2.62, 2.62, 2.62, 2.62, 2.62, 2.62]}, "next_atom_beyond_those_A": 3.56, "Voronoi_volume_A3": 12.7, "from_the_nearest_Cu_site_A": 0.0, "Bader_charge_e": 1.51}, "over_the_lowest_form_eV": {"r²SCAN": 0.0}}], "lowest_form_over_the_lowest_state_of_Sc_here_eV": {"r²SCAN": 0.0, "PBEsol": 0.0, "RPBE": 0.0}}, {"defect": "Sc in place of Cu, with one Cu vacancy", "searched": {"PET-MAD": {"starts": 20, "forms": 6, "paths": 9}, "r²SCAN": {"forms": 2, "paths": 2}}, "forms": [{"form": "A", "Sc": {"neighbours_A": {"Cu": [2.54, 2.55, 2.55, 2.55, 2.62, 2.62, 2.74, 2.74, 2.74, 2.74, 2.85]}, "next_atom_beyond_those_A": 3.24, "Voronoi_volume_A3": 14.4, "from_the_nearest_Cu_site_A": 0.36, "Bader_charge_e": 1.55}, "emptiest_Cu_site_before_it_was_emptied": {"neighbours_A": {"Cu": [2.53, 2.53, 2.53, 2.53, 2.53, 2.53, 2.53, 2.53, 2.53, 2.53, 2.53, 2.53]}, "next_atom_beyond_those_A": 3.58, "Voronoi_volume_A3": 11.4}, "nearest_atom_to_that_site_now_A": 2.17, "Sc_to_that_A": 2.17, "over_the_lowest_form_eV": {"r²SCAN": 0.0}}, {"form": "B", "Sc": {"neighbours_A": {"Cu": [2.6, 2.61, 2.61, 2.61, 2.61, 2.62, 2.62, 2.62, 2.62, 2.62, 2.63, 2.63]}, "next_atom_beyond_those_A": 3.54, "Voronoi_volume_A3": 12.7, "from_the_nearest_Cu_site_A": 0.02, "Bader_charge_e": 1.51}, "emptiest_Cu_site_before_it_was_emptied": {"neighbours_A": {"Cu": [2.53, 2.53, 2.53, 2.53, 2.53, 2.53, 2.53, 2.53, 2.53, 2.53, 2.53, 2.53]}, "next_atom_beyond_those_A": 3.58, "Voronoi_volume_A3": 11.4}, "nearest_atom_to_that_site_now_A": 2.43, "Sc_to_that_A": 4.36, "over_the_lowest_form_eV": {"r²SCAN": 0.23}}], "lowest_form_over_the_lowest_state_of_Sc_here_eV": {"r²SCAN": 0.9, "PBEsol": 1.0, "RPBE": 0.81}, "main_hops": [{"hop": 1, "between_forms": ["A", "A"], "atoms_that_move_A": [["Sc", 1.8]], "Sc_at_the_top": {"neighbours_A": {"Cu": [2.46, 2.46, 2.46, 2.47, 2.8, 2.8, 2.8, 2.8]}, "next_atom_beyond_those_A": 3.28, "Voronoi_volume_A3": 15.5, "Bader_charge_e": 1.57}, "top_over_its_two_ends_eV": {"r²SCAN": [0.23, 0.23]}, "top_over_the_lowest_form_eV": {"r²SCAN": 0.23}}, {"hop": 2, "between_forms": ["A", "B"], "atoms_that_move_A": [["Cu", 2.41]], "Cu_at_the_top": {"neighbours_A": {"Cu": [2.33, 2.34, 2.34, 2.35]}, "next_atom_beyond_those_A": 2.7, "Voronoi_volume_A3": 14.4, "Bader_charge_e": 0.0}, "top_over_its_two_ends_eV": {"r²SCAN": [0.73, 0.5]}, "top_over_the_lowest_form_eV": {"r²SCAN": 0.73}}], "lowest_route_in_any_direction": {"hops_in_a_repeat": 7, "repeat_A": 2.53, "highest_hop": 2, "migration_barrier_eV": {"r²SCAN": 0.73, "PBEsol": 0.74, "RPBE": 0.61}}}, {"defect": "Sc as an interstitial, or on a site beside an interstitial Cu atom", "not_calculated": "The learned potential put this defect's forms, and any routes that it found, over 1 eV above another's."}], "at_the_boundary": [{"defect": "Sc on a site", "searched": {"PET-MAD": {"starts": 22, "forms": 6}, "r²SCAN": {"forms": 2}}, "forms": [{"form": "A", "Sc": {"height_A": 1.21, "neighbours_A": {"Cu": [2.57, 2.57, 2.64, 2.67, 2.68, 2.73, 2.81, 2.82, 2.9, 2.91, 2.95, 3.06, 3.07, 3.08, 3.08]}, "next_atom_beyond_those_A": 3.52, "Voronoi_volume_A3": 14.7, "from_the_nearest_Cu_site_A": 0.53, "Bader_charge_e": 1.6}, "over_the_lowest_form_eV": {"r²SCAN": 0.0}}, {"form": "B", "Sc": {"height_A": 0.0, "neighbours_A": {"Cu": [2.68, 2.69, 2.7, 2.7, 2.72, 2.72, 2.73, 2.73, 2.74, 2.74, 2.78, 2.78]}, "next_atom_beyond_those_A": 3.44, "Voronoi_volume_A3": 14.8, "from_the_nearest_Cu_site_A": 0.02, "Bader_charge_e": 1.59}, "over_the_lowest_form_eV": {"r²SCAN": 0.06}}]}, {"defect": "Sc in place of Cu, with one Cu vacancy", "searched": {"PET-MAD": {"starts": 219, "forms": 148, "paths": 311}, "r²SCAN": {"forms": 30, "paths": 15, "further_tops_looked_at": 11}}, "forms": [{"form": "A", "Sc": {"height_A": 0.0, "neighbours_A": {"Cu": [2.68, 2.69, 2.72, 2.84, 2.84, 2.85, 2.86, 2.86, 2.86, 3.08, 3.08, 3.08, 3.08, 3.31, 3.31]}, "next_atom_beyond_those_A": 3.72, "Voronoi_volume_A3": 16.4, "from_the_nearest_Cu_site_A": 1.13, "Bader_charge_e": 1.62}, "emptiest_Cu_site_before_it_was_emptied": {"height_A": 1.13, "neighbours_A": {"Cu": [2.27, 2.4, 2.44, 2.44, 2.45, 2.45, 2.47, 2.62, 2.62, 2.7]}, "next_atom_beyond_those_A": 3.44, "Voronoi_volume_A3": 11.8}, "nearest_atom_to_that_site_now_A": 1.13, "Sc_to_that_A": 1.13, "over_the_lowest_form_eV": {"r²SCAN": 0.0}}, {"form": "B", "Sc": {"height_A": 1.23, "neighbours_A": {"Cu": [2.64, 2.64, 2.67, 2.7, 2.72, 2.79, 2.82, 2.85, 2.89, 2.97, 2.99, 3.0, 3.15, 3.17]}, "next_atom_beyond_those_A": 3.34, "Voronoi_volume_A3": 15.6, "from_the_nearest_Cu_site_A": 0.48, "Bader_charge_e": 1.63}, "emptiest_Cu_site_before_it_was_emptied": {"height_A": 1.13, "neighbours_A": {"Cu": [2.27, 2.4, 2.44, 2.44, 2.45, 2.45, 2.47, 2.62, 2.62, 2.7]}, "next_atom_beyond_those_A": 3.44, "Voronoi_volume_A3": 11.8}, "nearest_atom_to_that_site_now_A": 1.58, "Sc_to_that_A": 2.59, "host_atoms_well_off_their_sites": 1, "over_the_lowest_form_eV": {"r²SCAN": 0.57}}, {"form": "C", "Sc": {"height_A": 0.98, "neighbours_A": {"Cu": [2.52, 2.62, 2.67, 2.71, 2.76, 2.81, 2.89, 2.9, 2.92, 3.0, 3.19, 3.24, 3.24, 3.26, 3.29, 3.29]}, "next_atom_beyond_those_A": 3.98, "Voronoi_volume_A3": 16.8, "from_the_nearest_Cu_site_A": 0.78, "Bader_charge_e": 1.62}, "emptiest_Cu_site_before_it_was_emptied": {"height_A": 0.0, "neighbours_A": {"Cu": [2.6, 2.6, 2.6, 2.6, 2.62, 2.62, 2.62, 2.62, 2.65, 2.65, 2.7, 2.7]}, "next_atom_beyond_those_A": 3.55, "Voronoi_volume_A3": 13.3}, "nearest_atom_to_that_site_now_A": 2.0, "Sc_to_that_A": 2.0, "over_the_lowest_form_eV": {"r²SCAN": 1.38}}, {"form": "D", "Sc": {"height_A": 0.1, "neighbours_A": {"Cu": [2.63, 2.69, 2.69, 2.71, 2.71, 2.72, 2.74, 2.79, 2.81, 2.81, 2.81]}, "next_atom_beyond_those_A": 3.41, "Voronoi_volume_A3": 16.2, "from_the_nearest_Cu_site_A": 0.19, "Bader_charge_e": 1.6}, "emptiest_Cu_site_before_it_was_emptied": {"height_A": 1.67, "neighbours_A": {"Cu": [2.45, 2.45, 2.47, 2.53, 2.53, 2.59, 2.6, 2.6, 2.6, 2.61, 2.61]}, "next_atom_beyond_those_A": 3.34, "Voronoi_volume_A3": 12.5}, "nearest_atom_to_that_site_now_A": 2.24, "Sc_to_that_A": 2.4, "over_the_lowest_form_eV": {"r²SCAN": 1.4}}], "lowest_form_over_the_lowest_state_of_Sc_here_eV": {"r²SCAN": 0.0, "PBEsol": 0.0, "RPBE": 0.0}, "main_hops": [{"hop": 1, "between_forms": ["C", "one that isn't listed"], "atoms_that_move_A": [["Cu", 2.37], ["Cu", 0.99]], "Cu_at_the_top": {"height_A": 1.1, "neighbours_A": {"Cu": [2.27, 2.34, 2.37, 2.42, 2.43, 2.48, 2.55, 2.55]}, "next_atom_beyond_those_A": 3.12, "Voronoi_volume_A3": 13.4, "Bader_charge_e": -0.05}, "top_over_the_lowest_form_eV": {"r²SCAN": 1.49}}, {"hop": 2, "between_forms": ["one that isn't listed", "one that isn't listed"], "atoms_that_move_A": [["Cu", 2.28], ["Sc", 1.98]], "Sc_at_the_top": {"height_A": 0.49, "neighbours_A": {"Cu": [2.54, 2.58, 2.64, 2.65, 2.74, 2.77, 2.84, 2.87]}, "next_atom_beyond_those_A": 3.18, "Voronoi_volume_A3": 17.1, "Bader_charge_e": 1.61}, "top_over_the_lowest_form_eV": {"r²SCAN": 1.5}}, {"hop": 3, "between_forms": ["C", "D"], "atoms_that_move_A": [["Sc", 1.81]], "Sc_at_the_top": {"height_A": 0.48, "neighbours_A": {"Cu": [2.53, 2.55, 2.63, 2.66, 2.72, 2.77, 2.84, 2.9]}, "next_atom_beyond_those_A": 3.19, "Voronoi_volume_A3": 17.2, "Bader_charge_e": 1.61}, "top_over_its_two_ends_eV": {"r²SCAN": [0.18, 0.15]}, "top_over_the_lowest_form_eV": {"r²SCAN": 1.55}}, {"hop": 4, "between_forms": ["A", "B"], "atoms_that_move_A": [["Sc", 2.86], ["Cu", 2.69], ["Cu", 2.68], ["Cu", 2.66], ["Cu", 2.19], ["Cu", 0.93]], "Sc_at_the_top": {"height_A": 1.09, "neighbours_A": {"Cu": [2.44, 2.48, 2.55, 2.6, 2.65, 2.67, 2.74, 2.81, 2.96, 3.07]}, "next_atom_beyond_those_A": 3.16, "Voronoi_volume_A3": 14.8, "Bader_charge_e": 1.53}, "top_over_its_two_ends_eV": {"r²SCAN": [1.76, 1.19]}, "top_over_the_lowest_form_eV": {"r²SCAN": 1.76}}], "lowest_route_along_[001]": {"hops_in_a_repeat": 11, "repeat_A": {"[001]": 3.58, "[1-20]": 0.0}, "highest_hop": 3, "migration_barrier_eV": {"r²SCAN": 1.55, "PBEsol": 1.65, "RPBE": 1.34}}, "lowest_route_along_[1-20]": {"hops_in_a_repeat": 6, "repeat_A": {"[001]": 1.79, "[1-20]": 4.0}, "highest_hop": 4, "migration_barrier_eV": {"r²SCAN": 1.76, "PBEsol": 1.8, "RPBE": 1.49}}}, {"defect": "Sc as an interstitial, or on a site beside an interstitial Cu atom", "searched": {"PET-MAD": {"starts": 146, "forms": 54, "paths": 303}, "r²SCAN": {"forms": 12, "paths": 10, "further_tops_looked_at": 4}}, "forms": [{"form": "A", "Sc": {"height_A": 0.0, "neighbours_A": {"Cu": [2.68, 2.68, 2.7, 2.7, 2.72, 2.75, 2.76, 2.78, 2.78, 2.81, 2.82, 2.84, 2.84]}, "next_atom_beyond_those_A": 3.42, "Voronoi_volume_A3": 14.9, "from_the_nearest_Cu_site_A": 0.02, "Bader_charge_e": 1.61}, "Cu_atom_farthest_off_a_site": {"height_A": 0.0, "neighbours_A": {"Cu": [2.3, 2.31, 2.33, 2.33, 2.34, 2.36, 2.36, 2.57, 2.82, 2.83], "Sc": [2.72]}, "next_atom_beyond_those_A": 3.72, "Voronoi_volume_A3": 10.6, "from_the_nearest_Cu_site_A": 1.96}, "Sc_to_that_A": 2.72, "host_atoms_well_off_their_sites": 1, "over_the_lowest_form_eV": {"r²SCAN": 0.0}}, {"form": "B", "Sc": {"height_A": 0.0, "neighbours_A": {"Cu": [2.68, 2.68, 2.71, 2.71, 2.71, 2.76, 2.76, 2.76, 2.76, 2.81, 2.81, 2.84, 2.84]}, "next_atom_beyond_those_A": 3.45, "Voronoi_volume_A3": 14.9, "from_the_nearest_Cu_site_A": 0.04, "Bader_charge_e": 1.61}, "Cu_atom_farthest_off_a_site": {"height_A": 0.0, "neighbours_A": {"Cu": [2.3, 2.31, 2.33, 2.33, 2.34, 2.36, 2.36, 2.59, 2.83, 2.85], "Sc": [2.71]}, "next_atom_beyond_those_A": 3.71, "Voronoi_volume_A3": 10.6, "from_the_nearest_Cu_site_A": 1.98}, "Sc_to_that_A": 2.71, "host_atoms_well_off_their_sites": 1, "over_the_lowest_form_eV": {"r²SCAN": 0.04}}, {"form": "C", "Sc": {"height_A": 1.2, "neighbours_A": {"Cu": [2.65, 2.7, 2.7, 2.71, 2.74, 2.79, 2.83, 2.86, 2.86, 2.88, 2.92, 2.95, 2.96, 2.99, 3.1, 3.26, 3.27]}, "next_atom_beyond_those_A": 3.81, "Voronoi_volume_A3": 15.0, "from_the_nearest_Cu_site_A": 0.65, "Bader_charge_e": 1.63}, "Cu_atom_farthest_off_a_site": {"height_A": 0.14, "neighbours_A": {"Cu": [2.26, 2.29, 2.37, 2.37, 2.4, 2.43, 2.48, 2.5, 2.53, 2.54]}, "next_atom_beyond_those_A": 3.13, "Voronoi_volume_A3": 10.7, "from_the_nearest_Cu_site_A": 1.67}, "Sc_to_that_A": 4.71, "host_atoms_well_off_their_sites": 5, "over_the_lowest_form_eV": {"r²SCAN": 0.09}}, {"form": "D", "Sc": {"height_A": 0.0, "neighbours_A": {"Cu": [2.48, 2.5, 2.75, 2.76, 2.82, 2.91, 2.92, 2.95, 2.95, 3.01]}, "next_atom_beyond_those_A": 3.14, "Voronoi_volume_A3": 16.4, "from_the_nearest_Cu_site_A": 1.33, "Bader_charge_e": 1.6}, "Cu_atom_farthest_off_a_site": {"height_A": 0.0, "neighbours_A": {"Cu": [2.25, 2.25, 2.34, 2.34, 2.39, 2.39, 2.41, 2.53, 2.66, 2.91, 2.92]}, "next_atom_beyond_those_A": 3.22, "Voronoi_volume_A3": 10.7, "from_the_nearest_Cu_site_A": 1.98}, "Sc_to_that_A": 3.22, "host_atoms_well_off_their_sites": 3, "over_the_lowest_form_eV": {"r²SCAN": 0.59}}, {"form": "E", "Sc": {"height_A": 0.83, "neighbours_A": {"Cu": [2.39, 2.61, 2.61, 2.67, 2.7, 2.71, 2.72, 2.75, 2.82, 2.83, 3.0, 3.02]}, "next_atom_beyond_those_A": 3.28, "Voronoi_volume_A3": 14.4, "from_the_nearest_Cu_site_A": 0.34, "Bader_charge_e": 1.55}, "Cu_atom_farthest_off_a_site": {"height_A": 0.12, "neighbours_A": {"Cu": [2.26, 2.27, 2.41, 2.41, 2.43, 2.43, 2.43, 2.44, 2.6, 2.61]}, "next_atom_beyond_those_A": 3.24, "Voronoi_volume_A3": 10.8, "from_the_nearest_Cu_site_A": 1.66}, "Sc_to_that_A": 3.28, "host_atoms_well_off_their_sites": 3, "over_the_lowest_form_eV": {"r²SCAN": 0.73}}, {"form": "F", "Sc": {"height_A": 0.13, "neighbours_A": {"Cu": [2.57, 2.58, 2.58, 2.67, 2.7, 2.77, 2.79, 2.82, 2.83, 2.92, 2.94, 2.97]}, "next_atom_beyond_those_A": 3.25, "Voronoi_volume_A3": 15.4, "from_the_nearest_Cu_site_A": 0.55, "Bader_charge_e": 1.6}, "Cu_atom_farthest_off_a_site": {"height_A": 0.06, "neighbours_A": {"Cu": [2.26, 2.27, 2.35, 2.36, 2.38, 2.39, 2.49, 2.52, 2.79], "Sc": [2.57]}, "next_atom_beyond_those_A": 3.12, "Voronoi_volume_A3": 10.7, "from_the_nearest_Cu_site_A": 1.93}, "Sc_to_that_A": 2.57, "host_atoms_well_off_their_sites": 2, "over_the_lowest_form_eV": {"r²SCAN": 1.04}}, {"form": "G", "Sc": {"height_A": 0.92, "neighbours_A": {"Cu": [2.43, 2.5, 2.53, 2.54, 2.65, 2.67, 2.69, 2.73, 2.8, 2.94, 2.97]}, "next_atom_beyond_those_A": 3.08, "Voronoi_volume_A3": 13.9, "from_the_nearest_Cu_site_A": 0.48, "Bader_charge_e": 1.53}, "Cu_atom_farthest_off_a_site": {"height_A": 0.05, "neighbours_A": {"Cu": [2.24, 2.26, 2.37, 2.38, 2.41, 2.49, 2.5, 2.58], "Sc": [2.54]}, "next_atom_beyond_those_A": 3.02, "Voronoi_volume_A3": 11.1, "from_the_nearest_Cu_site_A": 1.82}, "Sc_to_that_A": 2.54, "host_atoms_well_off_their_sites": 1, "over_the_lowest_form_eV": {"r²SCAN": 1.06}}], "main_hops": [{"hop": 1, "between_forms": ["one that isn't listed", "E"], "atoms_that_move_A": [["Cu", 2.52], ["Sc", 1.15]], "Sc_at_the_top": {"height_A": 0.61, "neighbours_A": {"Cu": [2.35, 2.52, 2.58, 2.59, 2.73, 2.89, 2.95, 2.97, 3.0, 3.01]}, "next_atom_beyond_those_A": 3.07, "Voronoi_volume_A3": 15.0, "Bader_charge_e": 1.56}, "top_over_the_lowest_form_eV": {"r²SCAN": 1.33}}, {"hop": 2, "between_forms": ["D", "E"], "atoms_that_move_A": [["Cu", 2.51], ["Sc", 1.14]], "Sc_at_the_top": {"height_A": 0.58, "neighbours_A": {"Cu": [2.34, 2.52, 2.56, 2.61, 2.74, 2.94, 2.96, 2.97, 3.03, 3.03]}, "next_atom_beyond_those_A": 3.04, "Voronoi_volume_A3": 15.1, "Bader_charge_e": 1.56}, "top_over_its_two_ends_eV": {"r²SCAN": [0.73, 0.59]}, "top_over_the_lowest_form_eV": {"r²SCAN": 1.33}}, {"hop": 3, "between_forms": ["F", "G"], "atoms_that_move_A": [["Sc", 2.12], ["Cu", 1.96]], "Sc_at_the_top": {"height_A": 0.63, "neighbours_A": {"Cu": [2.37, 2.45, 2.58, 2.71, 2.74, 2.75, 2.81, 2.81, 3.01, 3.01]}, "next_atom_beyond_those_A": 3.02, "Voronoi_volume_A3": 14.9, "Bader_charge_e": 1.56}, "top_over_its_two_ends_eV": {"r²SCAN": [0.35, 0.32]}, "top_over_the_lowest_form_eV": {"r²SCAN": 1.38}}], "lowest_route_along_[001]": {"hops_in_a_repeat": 6, "repeat_A": {"[001]": 3.58, "[1-20]": 0.0}, "highest_hop": 2, "migration_barrier_eV": {"r²SCAN": 1.33, "PBEsol": 1.34, "RPBE": 1.19}}, "lowest_route_along_[1-20]": {"highest_hop": 3, "migration_barrier_eV": {"r²SCAN": 1.38, "PBEsol": 1.39, "RPBE": 1.23}}}], "result": {"in the perfect crystal": {"carried_in_r²SCAN_by": "Sc in place of Cu, with one Cu vacancy", "activation_energy_eV": {"r²SCAN": 1.62, "PBEsol": 1.74, "RPBE": 1.42}}, "along [001]": {"carried_in_r²SCAN_by": "Sc in place of Cu, with one Cu vacancy", "activation_energy_eV": {"r²SCAN": 1.55, "PBEsol": 1.65, "RPBE": 1.34}}, "along [1-20]": {"carried_in_r²SCAN_by": "Sc in place of Cu, with one Cu vacancy", "activation_energy_eV": {"r²SCAN": 1.76, "PBEsol": 1.8, "RPBE": 1.49}}, "segregation_energy_eV_negative_if_bound": {"r²SCAN": -1.28, "PBEsol": -1.28, "RPBE": -1.05}, "easiest_top_over_the_lowest_state_in_the_perfect_crystal_eV": {"r²SCAN": 0.27, "PBEsol": 0.37, "RPBE": 0.29}, "easiest_direction_less_the_perfect_crystal_eV": {"r²SCAN": -0.07, "PBEsol": -0.09, "RPBE": -0.08}, "agreement": "The methods agree on the sign. In r²SCAN, PBEsol and RPBE the activation energy is lower along the boundary. They span 0.02 eV, or 22% of the largest.", "with_the_segregation_energy_counted": {"about": "That difference plus the segregation energy is the change in the activation energy of the flux of Sc, while it's dilute and in equilibrium with the perfect crystal. A strongly bound one soon fills its sites, and then gains less.", "easiest_direction_less_the_perfect_crystal_eV": {"r²SCAN": -1.36, "PBEsol": -1.37, "RPBE": -1.12}, "agreement": "The methods agree on the sign. In r²SCAN, PBEsol and RPBE that flux has a lower activation energy along the boundary. They span 0.25 eV, or 18% of the largest."}, "log10_rates": {"about": "The common logarithm of (kT/h) exp(−E/kT), per second, with that activation energy as E. The prefactor is assumed, and entropies and correlation are left out, so it may be off by a few powers of ten.", "at_100_C": {"easiest direction": {"r²SCAN": -8.0, "PBEsol": -9.4, "RPBE": -5.2, "spread": 4.2}, "perfect crystal": {"r²SCAN": -9.0, "PBEsol": -10.6, "RPBE": -6.3, "spread": 4.3}}, "at_400_C": {"easiest direction": {"r²SCAN": 1.5, "PBEsol": 0.8, "RPBE": 3.1, "spread": 2.3}, "perfect crystal": {"r²SCAN": 1.0, "PBEsol": 0.1, "RPBE": 2.5, "spread": 2.4}}}}, "structures": {"of": "Sc in place of Cu, with one Cu vacancy, at the boundary, relaxed in r²SCAN", "cell_A": [[10.727, 0.0, 0.0], [3.5757, 7.9954, 0.0], [0.0, 0.0, 24.6857]], "boundary_at_z_A": 12.34, "symbols": "Cu Cu Cu Cu Cu Cu Cu Cu Cu Cu Cu Cu Cu Cu Cu Cu Cu Cu Cu Cu Cu Cu Cu Cu Cu Cu Cu Cu Cu Cu Cu Cu Cu Cu Cu Cu Cu Cu Cu Cu Cu Cu Cu Cu Cu Cu Cu Cu Cu Cu Cu Cu Cu Cu Cu Cu Cu Cu Cu Cu Cu Cu Cu Cu Cu Cu Cu Cu Cu Cu Cu Cu Cu Cu Cu Cu Cu Cu Cu Cu Cu Cu Cu Cu Cu Cu Cu Cu Cu Cu Cu Cu Cu Cu Cu Cu Cu Cu Cu Cu Cu Cu Cu Cu Cu Cu Cu Cu Cu Cu Cu Cu Cu Cu Cu Cu Cu Cu Cu Cu Cu Cu Cu Cu Cu Cu Cu Cu Cu Cu Cu Cu Cu Cu Cu Cu Cu Cu Cu Cu Cu Cu Cu Cu Cu Cu Cu Cu Cu Cu Cu Cu Cu Cu Cu Cu Cu Cu Cu Cu Cu Cu Cu Cu Cu Cu Cu Cu Cu Cu Cu Cu Cu Cu Cu Cu Cu Cu Sc", "lowest_form_A": [[-0.89, 3.9, 0.0], [0.89, 2.36, 1.13], [2.68, 0.77, 1.67], [2.68, 0.77, 23.01], [0.89, 2.36, 23.55], [2.68, 3.9, 0.0], [4.47, 2.36, 1.13], [6.26, 0.77, 1.67], [6.26, 0.77, 23.01], [4.47, 2.36, 23.55], [0.89, 7.9, 0.0], [2.68, 6.36, 1.13], [4.47, 4.77, 1.67], [4.47, 4.77, 23.01], [2.68, 6.36, 23.55], [6.26, 3.9, 0.0], [8.04, 2.36, 1.13], [9.83, 0.77, 1.67], [9.83, 0.77, 23.01], [8.04, 2.36, 23.55], [4.47, 7.9, 0.0], [6.26, 6.36, 1.13], [8.04, 4.77, 1.67], [8.04, 4.77, 23.01], [6.26, 6.36, 23.55], [8.04, 7.9, 0.0], [9.83, 6.36, 1.13], [11.62, 4.77, 1.67], [11.62, 4.77, 23.01], [9.83, 6.36, 23.55], [-0.89, 3.21, 2.57], [0.89, 1.57, 3.41], [0.89, 3.99, 4.18], [-0.88, 2.4, 5.0], [0.89, 0.79, 5.8], [0.9, 3.19, 6.61], [2.64, 1.6, 7.43], [0.89, 0.0, 8.23], [0.89, 2.4, 9.12], [2.59, 0.8, 9.91], [-0.86, 3.23, 10.75], [2.92, -0.14, 12.34], [2.59, 0.8, 14.78], [-0.86, 3.22, 13.93], [0.89, 2.4, 15.57], [0.9, 0.0, 16.45], [2.65, 1.6, 17.26], [0.9, 3.2, 18.07], [0.89, 0.79, 18.88], [-0.88, 2.4, 19.69], [0.89, 3.99, 20.51], [0.89, 1.57, 21.27], [-0.89, 3.21, 22.11], [2.68, 3.21, 2.57], [4.47, 1.57, 3.41], [4.46, 3.99, 4.17], [2.67, 2.39, 4.99], [4.45, 0.8, 5.8], [4.45, 3.19, 6.58], [6.26, 1.6, 7.39], [4.44, 0.02, 8.18], [4.43, 2.41, 8.96], [6.25, 0.8, 9.77], [2.64, 3.23, 10.75], [4.45, 1.62, 11.21], [6.23, 0.07, 12.34], [4.45, 1.62, 13.47], [2.64, 3.23, 13.93], [6.25, 0.8, 14.91], [4.43, 2.41, 15.73], [4.44, 0.02, 16.51], [6.26, 1.6, 17.3], [4.45, 3.19, 18.1], [4.45, 0.8, 18.89], [2.67, 2.39, 19.69], [4.46, 3.99, 20.52], [4.46, 1.57, 21.27], [2.68, 3.21, 22.12], [0.89, 7.21, 2.57], [2.68, 5.57, 3.41], [2.68, 7.99, 4.16], [0.9, 6.4, 4.98], [2.68, 4.79, 5.8], [2.69, 7.2, 6.57], [4.46, 5.58, 7.39], [2.66, 4.0, 8.23], [2.7, 6.43, 8.95], [4.48, 4.77, 9.78], [0.85, 7.2, 10.6], [2.7, 5.63, 11.2], [4.49, 4.08, 12.34], [2.7, 5.63, 13.48], [0.85, 7.2, 14.08], [4.48, 4.77, 14.9], [2.7, 6.43, 15.73], [2.66, 4.0, 16.46], [4.46, 5.59, 17.3], [2.69, 7.2, 18.11], [2.68, 4.79, 18.88], [0.9, 6.4, 19.71], [2.68, 7.99, 20.52], [2.68, 5.57, 21.28], [0.89, 7.21, 22.12], [6.26, 3.2, 2.57], [8.05, 1.58, 3.41], [8.05, 3.99, 4.17], [6.26, 2.4, 4.99], [8.06, 0.8, 5.8], [8.06, 3.2, 6.58], [9.87, 1.59, 7.43], [8.07, 0.02, 8.2], [8.08, 2.4, 8.96], [9.93, 0.78, 9.92], [6.26, 3.19, 10.67], [8.06, 1.61, 11.21], [9.61, -0.12, 12.34], [8.06, 1.61, 13.47], [6.26, 3.19, 14.02], [9.93, 0.78, 14.76], [8.08, 2.41, 15.72], [8.07, 0.02, 16.49], [9.87, 1.59, 17.25], [8.06, 3.2, 18.1], [8.06, 0.8, 18.88], [6.26, 2.4, 19.7], [8.05, 3.99, 20.51], [8.05, 1.58, 21.27], [6.26, 3.2, 22.11], [4.47, 7.2, 2.56], [6.26, 5.57, 3.41], [6.25, 7.99, 4.16], [4.47, 6.39, 4.97], [6.25, 4.78, 5.8], [6.24, 7.2, 6.57], [8.04, 5.6, 7.38], [6.26, 3.98, 8.2], [6.24, 6.42, 8.95], [8.05, 4.76, 9.76], [4.5, 7.21, 10.83], [6.29, 5.58, 11.2], [8.04, 4.05, 12.34], [6.29, 5.58, 13.48], [4.5, 7.21, 13.86], [8.05, 4.76, 14.93], [6.24, 6.43, 15.74], [6.25, 3.98, 16.49], [8.04, 5.6, 17.31], [6.24, 7.2, 18.12], [6.25, 4.78, 18.89], [4.47, 6.39, 19.71], [6.25, 7.99, 20.52], [6.26, 5.57, 21.28], [4.47, 7.2, 22.12], [8.05, 7.21, 2.57], [9.83, 5.57, 3.41], [9.83, 8.0, 4.16], [8.04, 6.4, 4.98], [9.84, 4.8, 5.8], [9.83, 7.21, 6.56], [11.63, 5.61, 7.39], [9.85, 3.99, 8.21], [9.83, 6.42, 8.91], [11.61, 4.8, 9.79], [8.05, 7.21, 10.56], [9.78, 5.66, 11.2], [11.6, 4.36, 12.34], [9.78, 5.66, 13.48], [8.05, 7.21, 14.12], [11.61, 4.8, 14.89], [9.83, 6.42, 15.77], [9.85, 3.99, 16.47], [11.63, 5.61, 17.3], [9.83, 7.21, 18.12], [9.84, 4.8, 18.88], [8.04, 6.4, 19.71], [9.83, 8.0, 20.52], [9.84, 5.57, 21.27], [8.04, 7.21, 22.12], [0.9, 1.64, 12.34]], "top_of_the_easiest_route_A": [[-0.89, 3.9, 0.0], [0.89, 2.36, 1.13], [2.68, 0.77, 1.67], [2.68, 0.77, 23.01], [0.89, 2.36, 23.55], [2.68, 3.9, 0.0], [4.47, 2.36, 1.13], [6.26, 0.77, 1.67], [6.26, 0.77, 23.01], [4.47, 2.36, 23.55], [0.89, 7.9, 0.0], [2.68, 6.36, 1.13], [4.47, 4.77, 1.67], [4.47, 4.77, 23.01], [2.68, 6.36, 23.55], [6.26, 3.9, 0.0], [8.04, 2.36, 1.13], [9.83, 0.77, 1.67], [9.83, 0.77, 23.01], [8.04, 2.36, 23.55], [4.47, 7.9, 0.0], [6.26, 6.36, 1.13], [8.04, 4.77, 1.67], [8.04, 4.77, 23.01], [6.26, 6.36, 23.55], [8.04, 7.9, 0.0], [9.83, 6.36, 1.13], [11.62, 4.77, 1.67], [11.62, 4.77, 23.01], [9.83, 6.36, 23.55], [-0.9, 3.21, 2.56], [0.88, 1.57, 3.4], [0.88, 3.99, 4.15], [-0.91, 2.39, 4.96], [0.86, 0.79, 5.77], [0.87, 3.19, 6.55], [2.65, 1.58, 7.36], [0.85, -0.0, 8.17], [0.86, 2.39, 8.9], [2.6, 0.81, 9.81], [0.71, 1.79, 11.2], [2.67, 0.08, 12.34], [0.91, 1.6, 13.46], [-0.81, 3.15, 14.21], [2.7, 0.74, 14.91], [0.96, 2.36, 15.79], [0.93, -0.05, 16.51], [2.72, 1.56, 17.33], [0.92, 3.17, 18.14], [0.92, 0.77, 18.91], [-0.88, 2.38, 19.72], [0.91, 3.98, 20.54], [0.9, 1.56, 21.28], [-0.89, 3.2, 22.13], [2.68, 3.21, 2.56], [4.46, 1.57, 3.4], [4.45, 3.98, 4.16], [2.66, 2.39, 4.96], [4.45, 0.78, 5.77], [4.44, 3.18, 6.56], [6.24, 1.58, 7.37], [4.41, -0.02, 8.16], [4.43, 2.39, 8.93], [6.19, 0.72, 9.72], [2.65, 3.18, 10.7], [4.47, 1.63, 11.21], [6.21, 0.04, 12.4], [4.48, 1.59, 13.48], [2.7, 3.18, 14.02], [6.27, 0.74, 14.92], [4.5, 2.38, 15.75], [4.48, -0.04, 16.51], [6.28, 1.56, 17.32], [4.5, 3.16, 18.14], [4.49, 0.76, 18.91], [2.7, 2.38, 19.73], [4.48, 3.97, 20.54], [4.48, 1.56, 21.29], [2.69, 3.2, 22.13], [0.89, 7.2, 2.56], [2.67, 5.56, 3.4], [2.67, 7.98, 4.15], [0.88, 6.38, 4.97], [2.66, 4.78, 5.79], [2.66, 7.18, 6.55], [4.44, 5.57, 7.36], [2.64, 3.97, 8.21], [2.69, 6.38, 8.93], [4.46, 4.74, 9.78], [0.97, 7.1, 10.54], [2.69, 5.57, 11.21], [4.5, 4.03, 12.34], [2.73, 5.6, 13.48], [0.93, 7.16, 14.06], [4.51, 4.72, 14.89], [2.72, 6.37, 15.76], [2.72, 3.96, 16.52], [4.5, 5.55, 17.31], [2.71, 7.17, 18.13], [2.71, 4.77, 18.91], [0.91, 6.38, 19.73], [2.7, 7.97, 20.53], [2.7, 5.56, 21.29], [0.9, 7.2, 22.13], [6.25, 3.21, 2.56], [8.04, 1.57, 3.4], [8.03, 3.99, 4.16], [6.24, 2.39, 4.97], [8.03, 0.79, 5.77], [8.02, 3.19, 6.57], [9.79, 1.6, 7.37], [8.03, -0.0, 8.17], [8.03, 2.43, 9.01], [9.8, 0.78, 9.76], [6.28, 3.19, 10.64], [7.9, 1.34, 11.2], [9.83, 0.05, 12.34], [8.11, 1.54, 13.5], [6.32, 3.15, 13.97], [9.89, 0.72, 14.93], [8.06, 2.37, 15.76], [8.07, -0.04, 16.5], [9.86, 1.56, 17.32], [8.06, 3.16, 18.14], [8.06, 0.76, 18.9], [6.27, 2.37, 19.73], [8.06, 3.97, 20.54], [8.06, 1.56, 21.28], [6.26, 3.2, 22.13], [4.46, 7.2, 2.56], [6.24, 5.57, 3.4], [6.24, 7.98, 4.15], [4.45, 6.38, 4.96], [6.23, 4.78, 5.77], [6.22, 7.19, 6.54], [8.01, 5.6, 7.32], [6.23, 3.98, 8.17], [6.19, 6.43, 8.92], [8.01, 4.87, 9.67], [4.44, 7.25, 10.69], [6.24, 5.6, 11.19], [6.3, 5.56, 13.46], [4.51, 7.17, 14.01], [8.08, 4.72, 14.9], [6.29, 6.36, 15.74], [6.28, 3.95, 16.49], [8.06, 5.56, 17.32], [6.28, 7.16, 18.13], [6.27, 4.76, 18.91], [4.49, 6.37, 19.72], [6.27, 7.97, 20.53], [6.27, 5.56, 21.28], [4.47, 7.2, 22.12], [8.04, 7.21, 2.55], [9.83, 5.57, 3.4], [9.82, 7.99, 4.15], [8.03, 6.39, 4.95], [9.82, 4.79, 5.78], [9.82, 7.19, 6.54], [11.61, 5.57, 7.39], [9.8, 3.98, 8.18], [9.82, 6.39, 8.88], [11.52, 4.66, 9.86], [7.95, 7.24, 10.64], [9.82, 5.84, 11.18], [11.62, 4.09, 12.39], [9.88, 5.59, 13.48], [8.05, 7.16, 14.03], [11.67, 4.75, 14.95], [9.85, 6.37, 15.76], [9.86, 3.97, 16.56], [11.65, 5.56, 17.33], [9.85, 7.16, 18.13], [9.85, 4.77, 18.92], [8.06, 6.37, 19.72], [9.85, 7.97, 20.54], [9.84, 5.56, 21.29], [8.05, 7.2, 22.13], [-1.92, 3.6, 11.87]]}, "notes_on_the_results": {"doubts": ["For Sc in place of Cu, with one Cu vacancy, at the boundary: in this narrow cell it can travel through its periodic image, by a closed row of displaced atoms or by leaving a part of itself behind, which is no lone defect's route. Such forms, and the hops whose proposed paths do so, were set aside. ", "For Sc in place of Cu, with one Cu vacancy, at the boundary: its highest hop along [1-20] moves 6 atoms at once, by 14.0 Å in all, in a cell only 8.8 Å wide, so its barrier may depend on that width."]}, "run_times": ["search for forms and paths on the learned potential PET-MAD, 28 runs (107 to 181 atoms): 2 to 2,975 s each on 8 vCPUs (AMD EPYC, AMD EPYC 9755, Intel Xeon).", "search for forms and paths on the learned potential PET-MAD, 5 runs (179 to 181 atoms): 43 to 8,261 s each on 16 vCPUs (AMD EPYC, AMD EPYC 9755, Intel Xeon).", "force constants on the learned potential PET-MAD, from which DFT's optimiser starts, 24 runs (179 to 181 atoms): 60 to 449 s each on 8 vCPUs (AMD EPYC, AMD EPYC 9755, Intel Xeon).", "r²SCAN relaxations of forms, paths and saddles in the DFT code, 33 runs (179 to 181 atoms): 10 to 135 s each on one H100.", "r²SCAN single point, with a search for lower electronic states, in the DFT code, 25 runs (107 to 181 atoms): 34 to 92 s each on one H100.", "PBEsol stresses of the perfect crystal, for its lattice, in the DFT code (1 atoms): 4 s on 16 vCPUs (AMD EPYC).", "PBEsol single point, with a search for lower electronic states, in the DFT code, 10 runs (179 to 181 atoms): 30 to 37 s each on one H100.", "RPBE stresses of the perfect crystal, for its lattice, in the DFT code (1 atoms): 5 s on 16 vCPUs (AMD EPYC).", "RPBE single point, with a search for lower electronic states, in the DFT code, 10 runs (179 to 181 atoms): 31 to 44 s each on one H100.", "r²SCAN single point, with a search for lower electronic states, in the DFT code, 2 runs (108 to 180 atoms): 371 to 819 s each on 16 vCPUs (AMD EPYC).", "PBEsol single point, with a search for lower electronic states, in the DFT code (180 atoms): 609 s on 16 vCPUs (AMD EPYC).", "RPBE single point, with a search for lower electronic states, in the DFT code (180 atoms): 500 s on 16 vCPUs (AMD EPYC).", "r²SCAN relaxations of forms, paths and saddles in the DFT code, 5 runs (107 to 108 atoms): 227 to 389 s each on 8 vCPUs (AMD EPYC 9755).", "PBEsol single point, with a search for lower electronic states, in the DFT code, 4 runs (107 to 108 atoms): 311 to 665 s each on 8 vCPUs (AMD EPYC, AMD EPYC 9755).", "RPBE single point, with a search for lower electronic states, in the DFT code, 4 runs (107 to 108 atoms): 339 to 657 s each on 8 vCPUs (AMD EPYC, AMD EPYC 9755)."]}